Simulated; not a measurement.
{"formula": "PbHgCl4", "space_group": "C2/c", "property": "band gap", "method": {"name": "HSE06, without phonons or spin–orbit coupling, but for the values that name the coupling", "program": "dft", "known_error": "In our tests on 150 semiconductors to which it gave 1 to 4 eV, HSE06 missed the measured gap by 0.3 eV on average, and was up to about 1 eV too narrow in ionic ones."}, "notes": ["HSE06's band edges were sought on its k-mesh, at points where the ground state's bands lie at or near their edges, and where its own levels pointed to a narrower gap. So a place that symmetry doesn't fix is usually taken from those bands, and is only rough.", "The change that spin–orbit coupling makes to the gap is from HSE06 made self-consistent with it.", "In our tests on five halides of Tl or Pb, HSE06's gap with the coupling was 0.4 to 1.0 eV narrower than the measured one.", "Coordinates of k are in the reciprocal axes of the conventional cell."], "caution": "The crystal's structure or ground state is in some doubt; see the notes after the results.", "values": {"band_gap_eV": 3.85, "gap_type": "indirect", "valence_top_at": "zone-boundary point k = (0, 1, 0)", "conduction_bottom_at": "near k = (0.08, 1, 0.28)", "least_direct_gap_eV": 4.02, "least_direct_gap_at": "zone-boundary point k = (0, 1, 0)", "band_gap_with_spin_orbit_eV": 3.72, "least_direct_gap_with_spin_orbit_eV": 3.86}, "structure": {"cell": {"a": 9.288, "b": 14.302, "c": 6.691, "beta": 132.94}, "sites": [["Pb", "4e", 0, 0.1391, 0.25], ["Hg", "4e", 0, 0.5982, 0.25], ["Cl", "8f", 0.1672, 0.2869, 0.6555], ["Cl", "8f", 0.2309, 0.0364, 0.7875]], "relaxed_in": "r²SCAN+rVV10", "starting_structure": "a calculated one from the Alexandria database"}, "ground_state": {"method": "r²SCAN+rVV10", "program": "dft", "energy_above_hull_meV_per_atom": 27, "band_gap_eV": 3.06, "band_gap_with_spin_orbit_eV": 2.96, "magnetic_order": "none"}, "notes_on_the_results": {"notes": ["The remaining notes are on the crystal's structure and ground state.", "The crystal's strongest bonds, judged by their lengths, formed layers before its relaxation, and now form a three-dimensional network."]}, "run_times": {"this_property": ["HSE06 single point with band energies, 2 runs (12 atoms, 16 k-points): 8 s (bands at 1 k-point) and 22 s (bands at 6 k-points) on 16 vCPUs.", "HSE06+SOC single point with band energies (12 atoms, 16 k-points, bands at 1 k-point): 44 s on 16 vCPUs (AMD EPYC).", "Together these used 20 vCPU-minutes."]}}